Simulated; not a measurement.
{"what": "The least recoil energy that knocks Al(OH) off a surface, as in sputtering and in the ion step of plasma atomic layer etching", "surface": "a rearranged form of amorphous Al₂O₃ with OH", "kick": "It's given to the group Al(OH), led by its Al, along the outward normal. All its atoms get the same velocity, whereas a real collision usually hits one. Of a recoil of the Al alone, only 61% would be the motion of the group as a whole, so its threshold could be quite different.", "series": "Other records change the material, its ending, the modifier, its coverage, the kicked atoms or the angle.", "method": "Born–Oppenheimer molecular dynamics in plane-wave PAW DFT, with r²SCAN in VASP, a cutoff of 400 eV and no dipole correction. It has Γ alone, Gaussian smearing of 0.08 eV, whose free energy it follows, and the PAW files Al, H and O.", "search": "The kicked atoms are given one common velocity, and the rest start still, at 0 K. Velocity Verlet moves them on VASP's forces, with no thermostat and a time step that keeps each move under about 0.1 Å. As bonds stretch, the electrons are solved again from spin-polarised starts, and a lower state is taken. A trial near the threshold then goes back to about where that state became the lower. The energy that it still gains is added to the outward motion of the kicked atoms and their ligands. A trial ends once the leading atom has turned back, or has come clear, with whatever it carries, by 2.5 Å more than the covalent radii's sum and at least 4 Å, or by 0.8 Å less once it's over the whole slab and pulled by under 0.2 eV/Å. One that does neither in 1.6 ps or 700 steps, or that nears the slab's next image, counts as not leaving. One that is clear counts as leaving if it has energy to spare. That is its kinetic energy along the normal, less the binding that remains and the numerical drift of the total energy, of which a hot molecule, or one with atoms that weren't kicked, is charged only its rise's share. The binding comes from the slab and the fragment calculated apart, each neutral and as it stands. Kicks are tried until one that takes it off and one that doesn't lie within 6%. That assumes that a stronger kick never does less, which can fail where the atom runs into others or can take them with it. Where that seemed likely, a weaker kick was tried too.", "limits": "This is one site and one direction, and counts only the first flight. What leaves is taken to be neutral, and the electrons stay in their lowest state that was found. Their total spin is free to change, which a real flight may be too quick for, and would then cost more. There are no vibrations, which would spread the threshold, and no spin–orbit coupling, which would lower it for a heavy open-shell atom. It isn't the ion energy at which sputtering begins, since an ion passes on only part of its energy, and that has to be turned outwards.", "check_against_measurements": "Three thresholds in r²SCAN were checked against electron-beam damage. A threshold's largest part is the energy to free an atom, which was checked by 24 elements' cohesive energies, without zero-point or spin–orbit terms. In r²SCAN those are a mean of 0.36 eV (6%) off, and the differences between elements 0.51 eV (25%), of which 94% have the right sign. The three thresholds meet the marks that were set beforehand, and those differences miss theirs, of 20%. Neither check has a surface of this sort, so it's unchecked.", "slab": "Al₃₆H₁₄O₆₁, over 111 Å². The slab was cut from a glass that the learned potential PET-MAD-S 1.6 quenched from the melt, and that r²SCAN+rVV10 relaxed to zero stress. Its lower part is held, and carries three split water molecules. That potential placed the water, and annealed the slab, and r²SCAN+rVV10 then chose among several forms. This is one patch of 1.1 nm² of one glass, whose sites differ from each other and from other patches'. All that, and any count in its name, describes the surface as it was first made. A further search with nothing added, on learned potentials and then in DFT, found a rearranged form, which is the start here. Its energy against the first, in eV a cell, is -0.96 in r²SCAN+rVV10, -0.97 in RPBE and -1.06 in rev-vdW-DF2. Back bonds broken: 7 Al–O. New ones: 8 Al–O. It has 2 fewer OH and 1 more H₂O. Some H has gone into the slab, down to 3.7 Å under its top cation. A real surface needn't have this form. Its lattice is r²SCAN+rVV10's, from our DFT code. Its free atoms were relaxed in r²SCAN in VASP, to a largest force of 0.04 eV/Å.", "threshold_in_r²SCAN": {"eV": 16.7, "between_eV": [16.25, 17.14], "found": "as the middle of those two kicks, to within 2.7%", "the_Al_leaves_just_above_it_as": "Al(OH)₂"}, "the_kicked_atoms": {"about": "In r²SCAN, before the kick. Bonds are judged by distance, up to 1.25 times the covalent radii's sum, but none is counted between a compound's cations, and only one for an H on a non-metal. Bader's charges scatter by about 0.1 e between like atoms.", "kicked_mass_Da": 44.0, "depth_of_the_Al_under_the_highest_atom_Å": 1.63, "bonds_to_the_rest_Å": {"Al–O": [1.74, 1.77, 1.78]}, "bonds_within_the_group_Å": {"Al–O": [1.74], "O–H": [0.97]}, "Bader_charges_e": {"the_kicked_Al": 2.47, "the_whole_group": 1.68, "mean_of_the_atoms_that_hold_it": {"O": -1.62}}, "the_slab's_gap_on_these_k_points_eV": 4.21}, "frozen_removal_energy": {"about": "The energy to take the kicked atoms far away with every atom frozen, theirs and the slab's, as single points on the r²SCAN structure. The slab and the free atoms are each neutral, and each the lowest that a few starting spins led to. The other methods start from r²SCAN's electronic states, and only rVV10 has long-range dispersion. Nothing relaxes, so it's more than a desorption energy.", "eV": {"r²SCAN": 12.03, "r²SCAN+rVV10": 12.23, "PBEsol": 11.48, "RPBE": 10.05, "HSE06": 12.07}, "the_methods": "agree that it costs energy", "spread_eV": 2.18, "spread_%_of_r²SCAN's": 18.1, "moments_in_r²SCAN_μB": {"free Al(OH)": 0, "the slab that is left": 2.0}}, "trials_in_r²SCAN": [{"kick_eV": 16.25, "outcome": "the Al turned back", "after_fs": 108, "steps_calculated": 100, "highest_rise_of_the_group's_centre_Å": 3.14, "drift_of_the_total_energy_%_of_the_kick": 1.6}, {"kick_eV": 17.14, "outcome": "Al(OH)₂ leaves", "after_fs": 99, "steps_calculated": 99, "highest_rise_of_the_group's_centre_Å": 3.82, "kinetic_energy_along_the_normal_eV": 1.4, "binding_that_remains_eV": 0.13, "spare_eV": 1.21, "gained_by_changes_of_spin_state_eV": 0.04, "drift_of_the_total_energy_%_of_the_kick": 0.9}], "the_slowest_flight_that_left": {"about": "In r²SCAN, after the kick of 17.14 eV. The rise, the kinetic energy and the pull are along the normal, for the centre of mass of the kicked atoms with any ligands that hung on them, less any that have broken away. Their moment is that within the PAW spheres, which hold only part of it.", "columns": ["fs", "rise_Å", "kinetic_energy_eV", "the_cell's_potential_energy_eV", "pull_back_eV_per_Å", "moment_μB"], "rows": [[6.26, 0.53, 15.28, 1.8, 5.46, 0.0], [12.77, 1.04, 12.2, 4.4, 6.48, 0.0], [19.71, 1.51, 9.04, 6.76, 6.77, 0.0], [28.73, 2.02, 5.65, 8.77, 6.56, 0.0], [40.56, 2.51, 2.5, 9.61, 5.96, 0.0], [58.51, 3.0, 1.63, 10.12, 1.68, 0.0], [83.8, 3.51, 0.69, 11.77, -1.37, 0.21]], "hardest_pull_eV_per_Å": 6.79, "at_a_rise_of_Å": 1.36, "as_Al(OH)₂_comes_clear": {"angle_from_the_normal_deg": 32, "kinetic_energy_of_its_sideways_motion_eV": 0.54, "kinetic_energy_of_its_rotation_and_vibration_eV": 2.55, "kinetic_energy_of_the_slab_eV": 1.5, "largest_move_of_an_atom_of_the_slab_Å": 1.15}}, "tests_of_the_method": {"The frozen removal energy in r²SCAN on a shifted 2×2 mesh": {"eV": 12.03, "difference_eV": 0.0, "difference_%": 0.0}}, "structure": {"about": "In Å, with atoms counted from 0.", "cell": [[10.363, 0.0, 0.0], [-0.074, 10.699, 0.0], [0.0, 0.0, 25.7]], "symbols": ["Al", "Al", "O", "O", "O", "Al", "O", "Al", "O", "O", "O", "Al", "O", "O", "O", "Al", "O", "Al", "Al", "Al", "Al", "O", "O", "O", "O", "Al", "O", "O", "O", "Al", "O", "Al", "O", "Al", "Al", "O", "O", "O", "O", "Al", "O", "O", "Al", "O", "H", "H", "O", "H", "H", "O", "H", "H", "Al", "Al", "O", "O", "O", "O", "O", "Al", "O", "Al", "Al", "O", "O", "Al", "O", "Al", "Al", "Al", "O", "Al", "O", "O", "Al", "O", "O", "Al", "Al", "O", "Al", "O", "Al", "Al", "Al", "Al", "Al", "O", "O", "O", "O", "O", "O", "O", "H", "O", "O", "O", "O", "O", "H", "O", "O", "H", "O", "H", "H", "H", "H", "O", "H"], "positions": [[1.776, 5.05, 4.104], [1.059, 2.227, 4.485], [7.309, 9.059, 3.923], [9.895, 2.857, 3.856], [2.843, 6.349, 4.106], [8.641, 10.293, 4.097], [2.407, 3.369, 4.13], [9.449, 4.684, 4.081], [7.394, 1.112, 4.008], [9.609, 8.793, 4.656], [0.419, 4.942, 5.326], [3.141, 7.388, 5.432], [5.21, 2.731, 4.013], [3.776, 9.044, 5.201], [1.708, 0.529, 4.281], [8.071, 7.672, 4.858], [9.387, 0.712, 5.424], [8.473, 2.212, 4.85], [3.864, 3.176, 5.336], [5.698, 9.097, 4.78], [2.936, 10.63, 5.5], [1.593, 7.613, 6.329], [4.031, 1.361, 5.509], [7.882, 4.029, 4.639], [8.667, 6.339, 3.703], [10.305, 8.272, 6.16], [9.011, 7.104, 6.36], [6.329, 7.542, 5.528], [4.096, 6.629, 6.674], [0.954, 4.024, 6.782], [0.801, 2.328, 6.245], [0.226, 0.58, 6.739], [2.728, 4.054, 6.619], [5.694, 1.061, 4.626], [6.879, 4.149, 6.114], [1.936, 10.629, 6.955], [9.971, 9.604, 7.252], [5.972, 10.427, 5.972], [5.134, 4.168, 6.174], [5.875, 6.843, 7.183], [7.274, 5.504, 7.122], [7.605, 2.534, 6.503], [4.009, 4.947, 7.604], [0.467, 5.129, 2.828], [0.559, 4.656, 2.0], [9.216, 6.821, 3.071], [5.081, 10.394, 3.52], [5.632, 10.403, 2.731], [5.85, 3.325, 3.611], [9.748, 10.666, 2.761], [9.607, 0.713, 2.198], [1.074, 0.032, 3.696], [8.956, 5.981, 7.775], [1.765, 7.215, 8.047], [10.018, 4.48, 7.887], [5.203, 5.759, 8.67], [2.46, 5.697, 8.551], [9.821, 1.3, 8.269], [0.067, 7.073, 8.519], [5.991, 10.047, 7.668], [4.19, 3.154, 8.427], [10.236, 4.344, 9.684], [2.731, 10.361, 8.5], [8.693, 5.621, 9.681], [2.452, 8.637, 8.893], [9.071, 9.98, 8.777], [6.174, 8.338, 8.212], [8.015, 1.761, 8.028], [6.189, 2.71, 10.629], [0.456, 1.641, 9.919], [4.529, 10.519, 8.612], [4.953, 5.639, 10.413], [2.111, 11.677, 9.478], [6.902, 2.497, 9.091], [3.187, 2.659, 9.825], [3.625, 4.252, 10.706], [8.567, 8.462, 9.656], [6.815, 8.319, 9.896], [2.692, 8.326, 10.664], [7.605, 0.015, 8.192], [8.757, 2.816, 12.074], [-0.759, 2.921, 10.558], [2.329, 5.338, 10.291], [4.835, -0.012, 10.434], [7.894, 10.787, 11.351], [9.896, 7.117, 10.277], [7.605, 5.667, 11.143], [1.176, 12.147, 11.724], [11.012, 5.619, 10.701], [3.394, 6.731, 10.854], [3.618, -0.977, 11.173], [7.364, 1.78, 11.715], [8.403, 4.527, 12.443], [8.843, 6.946, 11.828], [1.818, 11.427, 11.833], [1.45, 3.31, 9.576], [9.709, 2.012, 13.292], [4.67, 1.737, 10.699], [6.252, 4.439, 11.035], [6.313, 6.916, 10.824], [5.116, 2.845, 8.391], [9.423, 10.834, 10.392], [0.872, 8.296, 11.032], [0.472, 9.166, 11.207], [6.417, 9.962, 10.638], [10.995, 1.572, 12.516], [9.272, 11.916, 13.703], [8.615, 7.781, 12.269], [9.116, 5.043, 12.85], [8.293, 9.898, 12.799], [7.6, 9.724, 13.444]], "held_atoms": [0, 1, 2, 3, 4, 5, 6, 7, 8, 9, 10, 11, 12, 13, 14, 15, 16, 17, 18, 19, 20, 21, 22, 23, 24, 25, 26, 27, 28, 29, 30, 31, 32, 33, 34, 35, 36, 37, 38, 39, 40, 41, 42, 43, 44, 45, 46, 47, 48, 49, 50, 51], "kicked_atoms": [80, 96, 106], "direction_of_the_kick": [0, 0, 1], "moves_of_over_0.2_Å_by_the_end_of_the_trial_at_17.14_eV": {"Al 68": [0.35, 0.03, 0.71], "O 73": [0.61, -0.21, 0.71], "Al 74": [0.19, 0.01, 0.21], "Al 77": [0.02, 0.23, 0.11], "Al 80": [-0.83, -0.15, 3.75], "O 81": [0.04, -0.07, -0.19], "Al 83": [0.18, 0.13, 0.15], "Al 84": [0.2, 0.08, 0.49], "Al 86": [-0.1, 0.15, -0.23], "O 87": [0.2, -0.55, 0.27], "O 91": [-0.05, -0.22, 0.67], "O 92": [0.77, -0.86, 2.96], "O 93": [-0.05, -0.4, 0.0], "H 94": [0.34, -0.37, -0.1], "O 95": [0.14, 0.16, 0.38], "O 96": [-2.54, 1.01, 3.95], "O 97": [0.18, 0.11, 0.23], "O 98": [0.26, 0.07, 0.4], "H 100": [0.04, 0.14, 0.25], "O 101": [0.04, 0.03, 0.21], "O 104": [0.15, 0.15, 0.22], "H 105": [0.69, -0.82, 0.42], "H 106": [-2.92, 1.17, 3.56], "H 107": [0.04, -0.6, 0.28], "H 108": [0.78, -0.96, 2.07], "O 109": [0.32, -0.27, 0.16], "H 110": [0.72, -0.21, 0.42]}}, "run_times": ["r²SCAN relaxation in VASP (111 atoms): 593 s on 32 vCPUs (Intel Xeon).", "single point in VASP (r²SCAN), 5 runs (106 to 111 atoms): 88 to 538 s each on 32 vCPUs (AMD EPYC, Intel Xeon).", "single points of a free atom or molecule in VASP, in several spin states (r²SCAN), 2 runs (3 to 5 atoms): 43 to 46 s each on 16 vCPUs (AMD EPYC).", "a leg of a r²SCAN trajectory in VASP, 4 runs (111 atoms): 3,695 to 4,919 s each on 32 vCPUs (AMD EPYC).", "single points in VASP (r²SCAN, r²SCAN+rVV10, PBEsol, RPBE), 2 runs (108 to 111 atoms): 105 to 452 s each on 32 vCPUs (AMD EPYC, Intel Xeon).", "single points of a free atom or molecule in VASP, in several spin states (r²SCAN, r²SCAN+rVV10, PBEsol, RPBE) (3 atoms): 60 s on 16 vCPUs (AMD EPYC).", "r²SCAN single point in VASP, with Bader's charges by critic2 (111 atoms): 79 s on 32 vCPUs (Intel Xeon).", "single points in VASP (r²SCAN, HSE06), 2 runs (108 to 111 atoms): 393 to 713 s each on 32 vCPUs (AMD EPYC).", "single points of a free atom or molecule in VASP, in several spin states (r²SCAN, HSE06) (3 atoms): 53 s on 16 vCPUs (AMD EPYC)."]}